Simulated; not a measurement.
{"series": "A molecule breaks one of a surface atom's bonds (the etchant: HF; the proton's relay: none; the surface: amorphous SiO₂ with 1.4 free OH per nm²; the site: 2; the bond: to *O (a back bond); the atom's bonds to the solid: 3)", "what_changes": "the atom's end groups", "about": "These values are gathered from the members' own records, and the series may have further members that aren't given here. A pair of members is compared in the methods that have both. The methods disagree on it if two put it in opposite orders, each by more than any stated margin, and it's otherwise too close to tell if one is within that margin. Signs are counted likewise. A percentage is null where the mean size is within the margin. Agreement between methods doesn't show that they're right.", "quantities": [{"quantity": "the barrier from the lowest earlier minimum on the surface to the saddle, in eV", "methods_and_checks": ["Plane-wave PAW DFT on slabs in VASP 6.6.1, with no zero-point terms. A learned potential proposed the structures, r²SCAN+rVV10 converged them, and any other method is a single point on those. Where 17 saddles from the same search were set against experiments, mostly for small molecules on silicon and metals, r²SCAN+rVV10's energy from the gas was off by 0.38 eV on average (70% of their mean size), and too low in 16. Against seven measured activation energies of eliminations from silanes, halodisilanes and germanes in the gas, r²SCAN+rVV10 with zero-point terms was off by 0.18 eV on average (8%), and missed our mark on the changes between like reactions (0.28 eV off, or about 100% of their mean size). On those molecules ωB97M-V (7%) and CCSD(T) (5%) met our marks. The highest step of one atom's removal didn't predict the measured activation energies of eight whole etches of Si and SiO₂, and missed our mark. Three of those, all by halogens or their atoms, had a stage for which no path to a stable product was found, and the other five were off by 0.8 eV on average (about 80%). These checks, and any counts of repeated searches, are from calculations in our DFT code, another code. The quickest 26 of 28 steps that were searched afresh in both codes had the same sort of outcome, though in one a search found only a part of the path. Their r²SCAN+rVV10 barriers and other energies differed by a mean 0.018 eV (under 2%), and by at most 0.05 eV but for two reaction energies (0.13 and 0.28 eV), whose searches probably found different products. The other 2 weren't compared. RPBE has no dispersion term, so can put a state that dispersion binds, as it does a large adsorbed molecule, far too high. The methods' agreement is therefore also counted without it. A value “on a cluster” is a hybrid's on the slab, corrected to the named method on a cluster that is cut from it, and so isn't independent of that hybrid's."], "members": [{"note": "Its own record lists a doubt.", "r²SCAN+rVV10": 1.06, "HSE06-D3(BJ)": 1.23, "rev-vdW-DF2": 1.09, "RPBE": 1.28, "ωB97M-V on a cluster": 1.18}, {"note": "Its own record lists a doubt.", "r²SCAN+rVV10": 1.28, "HSE06-D3(BJ)": 1.36, "rev-vdW-DF2": 1.26, "RPBE": 1.48, "ωB97M-V on a cluster": 1.37}]}, {"quantity": "the largest rise on the whole way from the reactants to the products, any desorption included, in eV", "methods_and_checks": ["Plane-wave PAW DFT on slabs in VASP 6.6.1, with no zero-point terms. A learned potential proposed the structures, r²SCAN+rVV10 converged them, and any other method is a single point on those. Where 17 saddles from the same search were set against experiments, mostly for small molecules on silicon and metals, r²SCAN+rVV10's energy from the gas was off by 0.38 eV on average (70% of their mean size), and too low in 16. Against seven measured activation energies of eliminations from silanes, halodisilanes and germanes in the gas, r²SCAN+rVV10 with zero-point terms was off by 0.18 eV on average (8%), and missed our mark on the changes between like reactions (0.28 eV off, or about 100% of their mean size). On those molecules ωB97M-V (7%) and CCSD(T) (5%) met our marks. The highest step of one atom's removal didn't predict the measured activation energies of eight whole etches of Si and SiO₂, and missed our mark. Three of those, all by halogens or their atoms, had a stage for which no path to a stable product was found, and the other five were off by 0.8 eV on average (about 80%). These checks, and any counts of repeated searches, are from calculations in our DFT code, another code. The quickest 26 of 28 steps that were searched afresh in both codes had the same sort of outcome, though in one a search found only a part of the path. Their r²SCAN+rVV10 barriers and other energies differed by a mean 0.018 eV (under 2%), and by at most 0.05 eV but for two reaction energies (0.13 and 0.28 eV), whose searches probably found different products. The other 2 weren't compared. RPBE has no dispersion term, so can put a state that dispersion binds, as it does a large adsorbed molecule, far too high. The methods' agreement is therefore also counted without it. A value “on a cluster” is a hybrid's on the slab, corrected to the named method on a cluster that is cut from it, and so isn't independent of that hybrid's."], "members": [{"note": "Its own record lists a doubt.", "r²SCAN+rVV10": 1.06, "HSE06-D3(BJ)": 1.23, "rev-vdW-DF2": 1.09, "RPBE": 1.28, "ωB97M-V on a cluster": 1.18}, {"note": "Its own record lists a doubt.", "r²SCAN+rVV10": 1.28, "HSE06-D3(BJ)": 1.36, "rev-vdW-DF2": 1.26, "RPBE": 1.48, "ωB97M-V on a cluster": 1.37}]}, {"quantity": "the saddle's energy from the gas, in eV", "methods_and_checks": ["Plane-wave PAW DFT on slabs in VASP 6.6.1, with no zero-point terms. A learned potential proposed the structures, r²SCAN+rVV10 converged them, and any other method is a single point on those. Where 17 saddles from the same search were set against experiments, mostly for small molecules on silicon and metals, r²SCAN+rVV10's energy from the gas was off by 0.38 eV on average (70% of their mean size), and too low in 16. Against seven measured activation energies of eliminations from silanes, halodisilanes and germanes in the gas, r²SCAN+rVV10 with zero-point terms was off by 0.18 eV on average (8%), and missed our mark on the changes between like reactions (0.28 eV off, or about 100% of their mean size). On those molecules ωB97M-V (7%) and CCSD(T) (5%) met our marks. The highest step of one atom's removal didn't predict the measured activation energies of eight whole etches of Si and SiO₂, and missed our mark. Three of those, all by halogens or their atoms, had a stage for which no path to a stable product was found, and the other five were off by 0.8 eV on average (about 80%). These checks, and any counts of repeated searches, are from calculations in our DFT code, another code. The quickest 26 of 28 steps that were searched afresh in both codes had the same sort of outcome, though in one a search found only a part of the path. Their r²SCAN+rVV10 barriers and other energies differed by a mean 0.018 eV (under 2%), and by at most 0.05 eV but for two reaction energies (0.13 and 0.28 eV), whose searches probably found different products. The other 2 weren't compared. RPBE has no dispersion term, so can put a state that dispersion binds, as it does a large adsorbed molecule, far too high. The methods' agreement is therefore also counted without it. A value “on a cluster” is a hybrid's on the slab, corrected to the named method on a cluster that is cut from it, and so isn't independent of that hybrid's."], "members": [{"note": "Its own record lists a doubt.", "r²SCAN+rVV10": 0.41, "HSE06-D3(BJ)": 0.65, "rev-vdW-DF2": 0.49, "RPBE": 1.1, "ωB97M-V on a cluster": 0.61}, {"note": "Its own record lists a doubt.", "r²SCAN+rVV10": 0.65, "HSE06-D3(BJ)": 0.79, "rev-vdW-DF2": 0.68, "RPBE": 1.17, "ωB97M-V on a cluster": 0.81}]}, {"quantity": "the adsorption energy, in eV", "methods_and_checks": ["Plane-wave PAW DFT on slabs in VASP 6.6.1, with no zero-point terms. A learned potential proposed the structures, r²SCAN+rVV10 converged them, and any other method is a single point on those. Where 17 saddles from the same search were set against experiments, mostly for small molecules on silicon and metals, r²SCAN+rVV10's energy from the gas was off by 0.38 eV on average (70% of their mean size), and too low in 16. Against seven measured activation energies of eliminations from silanes, halodisilanes and germanes in the gas, r²SCAN+rVV10 with zero-point terms was off by 0.18 eV on average (8%), and missed our mark on the changes between like reactions (0.28 eV off, or about 100% of their mean size). On those molecules ωB97M-V (7%) and CCSD(T) (5%) met our marks. The highest step of one atom's removal didn't predict the measured activation energies of eight whole etches of Si and SiO₂, and missed our mark. Three of those, all by halogens or their atoms, had a stage for which no path to a stable product was found, and the other five were off by 0.8 eV on average (about 80%). These checks, and any counts of repeated searches, are from calculations in our DFT code, another code. The quickest 26 of 28 steps that were searched afresh in both codes had the same sort of outcome, though in one a search found only a part of the path. Their r²SCAN+rVV10 barriers and other energies differed by a mean 0.018 eV (under 2%), and by at most 0.05 eV but for two reaction energies (0.13 and 0.28 eV), whose searches probably found different products. The other 2 weren't compared. RPBE has no dispersion term, so can put a state that dispersion binds, as it does a large adsorbed molecule, far too high. The methods' agreement is therefore also counted without it. A value “on a cluster” is a hybrid's on the slab, corrected to the named method on a cluster that is cut from it, and so isn't independent of that hybrid's."], "members": [{"note": "Its own record lists a doubt.", "r²SCAN+rVV10": -0.65, "HSE06-D3(BJ)": -0.58, "rev-vdW-DF2": -0.59, "RPBE": -0.18, "ωB97M-V on a cluster": -0.57}, {"note": "Its own record lists a doubt.", "r²SCAN+rVV10": -0.63, "HSE06-D3(BJ)": -0.57, "rev-vdW-DF2": -0.58, "RPBE": -0.31, "ωB97M-V on a cluster": -0.56}]}, {"quantity": "the reaction energy, in eV", "methods_and_checks": ["Plane-wave PAW DFT on slabs in VASP 6.6.1, with no zero-point terms. A learned potential proposed the structures, r²SCAN+rVV10 converged them, and any other method is a single point on those. Where 17 saddles from the same search were set against experiments, mostly for small molecules on silicon and metals, r²SCAN+rVV10's energy from the gas was off by 0.38 eV on average (70% of their mean size), and too low in 16. Against seven measured activation energies of eliminations from silanes, halodisilanes and germanes in the gas, r²SCAN+rVV10 with zero-point terms was off by 0.18 eV on average (8%), and missed our mark on the changes between like reactions (0.28 eV off, or about 100% of their mean size). On those molecules ωB97M-V (7%) and CCSD(T) (5%) met our marks. The highest step of one atom's removal didn't predict the measured activation energies of eight whole etches of Si and SiO₂, and missed our mark. Three of those, all by halogens or their atoms, had a stage for which no path to a stable product was found, and the other five were off by 0.8 eV on average (about 80%). These checks, and any counts of repeated searches, are from calculations in our DFT code, another code. The quickest 26 of 28 steps that were searched afresh in both codes had the same sort of outcome, though in one a search found only a part of the path. Their r²SCAN+rVV10 barriers and other energies differed by a mean 0.018 eV (under 2%), and by at most 0.05 eV but for two reaction energies (0.13 and 0.28 eV), whose searches probably found different products. The other 2 weren't compared. RPBE has no dispersion term, so can put a state that dispersion binds, as it does a large adsorbed molecule, far too high. The methods' agreement is therefore also counted without it. A value “on a cluster” is a hybrid's on the slab, corrected to the named method on a cluster that is cut from it, and so isn't independent of that hybrid's."], "members": [{"note": "Its own record lists a doubt. It's to the lowest product found, which is at another bond or site than the path. The path's own is -0.16 eV in r²SCAN+rVV10.", "r²SCAN+rVV10": -2.32, "HSE06-D3(BJ)": -2.21, "rev-vdW-DF2": -1.98, "RPBE": -1.68}, {"note": "Its own record lists a doubt.", "r²SCAN+rVV10": -2.17, "HSE06-D3(BJ)": -2.04, "rev-vdW-DF2": -1.83, "RPBE": -1.54, "ωB97M-V on a cluster": -2.07}]}]}